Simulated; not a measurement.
{"formula": "CaAu11Sn", "space_group": "C2/m", "property": "plasma frequency and Fermi velocity", "method": {"name": "r²SCAN", "program": "The DFT code and BoltzTraP2 26.3.1", "known_error": "In our tests on 28 metals, its plasma frequencies missed the measured ones by 13% in the median and were mostly too high, most of all in the magnets Fe and FeSn, at 1.7 and 2.6 times the measured."}, "notes": ["BoltzTraP2 interpolated the bands from 4945 irreducible k-points. The sums over the Fermi surface are at 300 K, without spin–orbit coupling. The plasma frequency is Drude's, unscreened. All electrons are taken to have one mean free path λ, which isn't calculated. Correlations that make electrons heavier are left out."], "structure": {"cell": {"a": 5.599, "b": 12.907, "c": 7.503, "beta": 110.54}, "sites": [["Ca", "2a", 0, 0, 0], ["Au", "2c", 0, 0, 0.5], ["Au", "4e", 0.25, 0.25, 0], ["Au", "8j", 0.0984, 0.3927, 0.2124], ["Au", "8j", 0.157, 0.1763, 0.3394], ["Sn", "2d", 0, 0.5, 0.5]], "relaxed_in": "r²SCAN", "starting_structure": "a calculated one from the Alexandria database"}, "values": {"plasma_frequency_eV": 5.02, "rms_fermi_velocity_1e5_m_per_s": 8.51, "resistivity_times_mean_free_path_1e-16_ohm_m2": 17.5, "lowest_plasma_frequency_eV": 4.54, "highest_plasma_frequency_eV": 5.35, "resistivity_times_mean_free_path_along_best_axis_1e-16_ohm_m2": 15.6, "resistivity_times_mean_free_path_along_worst_axis_1e-16_ohm_m2": 20.5}, "ground_state": {"method": "r²SCAN", "program": "dft", "energy_above_hull_meV_per_atom": 53, "magnetic_order": "none"}, "notes_on_the_results": {"notes": ["The plasma frequency is 5.35 eV along [10−1], 5.14 along b and 4.54 at 19° from [101], with a root mean square of 5.02. On their own k-mesh, these sums have 0.26 states per eV and atom at the Fermi level.", "The resistivity times λ is 15.6 × 10⁻¹⁶ Ω m² along [10−1], 17.2 along b and 20.5 at 16° from [101], with a harmonic mean of 17.5."]}, "run_times": {"this_property": ["r²SCAN single point with band energies, 17 runs (13 atoms, 192 k-points): from 16 s (bands at 110 k-points) to 56 s (bands at 615 k-points) on 16 vCPUs, summing to 8.9 min.", "BoltzTraP2, band interpolation and Boltzmann transport, 4 runs (13 atoms, 6 bands): from 11 s (110 irreducible k-points) to 22 s (1,845 irreducible k-points) on 4 vCPUs (AMD EPYC), summing to 58 s.", "BoltzTraP2, band interpolation and Boltzmann transport (13 atoms, 6 bands, 4,945 irreducible k-points): 63 s on 32 vCPUs (Intel Xeon).", "Together these used 3.0 vCPU-hours."]}}